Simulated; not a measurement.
{"formula": "Mg2TaNbN4", "space_group": "P2/m", "property": "plasma frequency and Fermi velocity", "method": {"name": "r²SCAN", "program": "The DFT code and BoltzTraP2 26.3.1", "known_error": "In our tests on 28 metals, its plasma frequencies missed the measured ones by 13% in the median and were mostly too high, most of all in the magnets Fe and FeSn, at 1.7 and 2.6 times the measured."}, "notes": ["BoltzTraP2 interpolated the bands from 1744 irreducible k-points. The sums over the Fermi surface are at 300 K, without spin–orbit coupling. The plasma frequency is Drude's, unscreened. All electrons are taken to have one mean free path λ, which isn't calculated. Correlations that make electrons heavier are left out."], "structure": {"cell": {"a": 5.285, "b": 3.049, "c": 5.457, "beta": 108.79}, "sites": [["Mg", "1a", 0, 0, 0], ["Mg", "1e", 0.5, 0.5, 0], ["Ta", "1f", 0, 0.5, 0.5], ["Nb", "1g", 0.5, 0, 0.5], ["N", "2m", 0.2439, 0, 0.7424], ["N", "2n", 0.248, 0.5, 0.255]], "relaxed_in": "r²SCAN", "starting_structure": "a calculated one from the Alexandria database"}, "values": {"plasma_frequency_eV": 5.09, "rms_fermi_velocity_1e5_m_per_s": 6.1, "resistivity_times_mean_free_path_1e-16_ohm_m2": 12.2, "lowest_plasma_frequency_eV": 2.6, "highest_plasma_frequency_eV": 6.05, "resistivity_times_mean_free_path_along_best_axis_1e-16_ohm_m2": 8.83, "resistivity_times_mean_free_path_along_worst_axis_1e-16_ohm_m2": 42.6}, "ground_state": {"method": "r²SCAN", "program": "dft", "energy_above_hull_meV_per_atom": 105, "magnetic_order": "none"}, "notes_on_the_results": {"notes": ["The plasma frequency is 6.05 eV along a, 5.86 along b and 2.60 normal to the ab plane, with a root mean square of 5.09. On their own k-mesh, these sums have 0.28 states per eV and atom at the Fermi level.", "The resistivity times λ is 8.83 × 10⁻¹⁶ Ω m² along a, 9.08 along b and 42.6 normal to the ab plane, with a harmonic mean of 12.2."]}, "run_times": {"this_property": ["r²SCAN single point with band energies, 5 runs (8 atoms, 560 k-points): from 9 s (bands at 241 k-points) to 19 s (bands at 666 k-points) on 16 vCPUs, summing to 70 s.", "BoltzTraP2, band interpolation and Boltzmann transport, 3 runs (8 atoms, 3 bands): from 5 s (241 irreducible k-points) to 16 s (1,744 irreducible k-points) on 4 vCPUs (AMD EPYC), summing to 27 s.", "Together these used 20 vCPU-minutes."]}}